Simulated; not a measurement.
{"formula": "TlF", "space_group": "P4/nmm", "property": "spin–orbit splittings at the band edges", "method": {"name": "r²SCAN with spin–orbit coupling", "program": "dft", "known_error": "In our tests on 11 semiconductors with no atom heavier than tellurium, r²SCAN's split-off energies were typically 5% under the measured ones (in Carrier and Wei, arXiv:cond-mat/0403409), while its gaps are usually too narrow, and its spin splittings have had only one test against measurement (Sakano et al., arXiv:1205.3005)."}, "notes": ["The bands, and so the gap, were made self-consistent with spin–orbit coupling, with no atom moved.", "The crystal has an inversion, which with time reversal keeps every level twofold, so no band's spins are split.", "Coordinates of k are in the reciprocal axes of the conventional cell.", "The remaining notes are on the crystal's structure and ground state.", "Without spin–orbit coupling, the gap in r²SCAN+rVV10 of a halide of Tl or Pb is typically about 10% too narrow.", "With spin–orbit coupling a gap in r²SCAN+rVV10 is usually too narrow, so it needn't be nearer the real one than the gap without."], "values": {"r²SCAN_gap_without_the_coupling_eV": 3.15, "r²SCAN_gap_with_the_coupling_eV": 2.99, "valence_top_at": "near k = (0.24, 0.22, 0)", "conduction_bottom_at": "near k = (0.43, 0, 0.5)", "valence_spin_splitting_meV": 0, "valence_spin_splitting_coefficient_α_eV_Å": 0, "conduction_spin_splitting_meV": 0, "conduction_spin_splitting_coefficient_α_eV_Å": 0}, "structure": {"origin_choice": 2, "cell": {"a": 3.643, "c": 6.131}, "sites": [["Tl", "2c", 0.25, 0.25, 0.2395], ["F", "2c", 0.25, 0.25, 0.6343]], "relaxed_in": "r²SCAN+rVV10", "starting_structure": "a calculated one from the Materials Project"}, "ground_state": {"method": "r²SCAN+rVV10", "program": "dft", "energy_above_hull_meV_per_atom": 0, "magnetic_order": "none"}, "notes_on_the_results": {"notes": ["Without the coupling, neither edge is a threefold level that lies clear of the other bands, so no split-off energy is given."]}, "run_times": {"this_property": ["r²SCAN single point, 2 runs (4 atoms): 6 s (128 k-points) and 7 s (486 k-points) on 4 vCPUs (AMD EPYC).", "r²SCAN single point with band energies, 3 runs (4 atoms, 128 k-points): from 4 s (bands at 20 k-points) to 6 s (bands at 90 k-points) on 4 vCPUs (AMD EPYC), summing to 15 s.", "r²SCAN+SOC single point with band energies (4 atoms, 128 k-points, with a search for the band edges over many further k-points): 11 s on 4 vCPUs (AMD EPYC).", "Together these used 2.6 vCPU-minutes."]}}